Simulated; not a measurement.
{"formula": "AgSeO4", "space_group": "P2_1/c", "property": "magnetic ground state among collinear orders", "method": {"name": "r²SCAN+rVV10", "program": "dft", "known_error": "On insulators without a U in our tests, it told rightly whether a magnet has a net moment or is an antiferromagnet in 124 of 135, missed measured ordered moments by 0.4 μB on average, and gave an order to 9 of 22 that really have none. Its competing phases and elements may have used any of our builds. Put on one zero, their energies agreed within 0.13 meV per atom in nine of ten, but about one magnetic run in fifty ended in another state."}, "notes": ["The moments are spins alone, and a site's is that within a sphere whose radius is about 0.4 of its atom's shortest bond.", "A label such as O2 counts that element's sites, in the structure's order.", "Without a U, the gap in r²SCAN+rVV10 of a compound with moments on an open d shell can be several times too narrow."], "caution": "Some of these results are doubtful; see the notes after them.", "values": {"magnetic_order": "antiferromagnetic", "kind_of_order_is_decided_in_this_method": true, "net_moment_μB_per_formula_unit": 0.0, "site_moments_μB": {"Ag": [0.36, -0.36], "O2": [0.03, -0.03], "O3": [0.1, -0.1], "O4": [0.05, -0.05]}, "list_of_orders": [{"order": "spins opposed in half of the Ag–Ag pairs at 4.24 Å, none at 4.67 Å, half at 4.91 Å and half at 7.30 Å", "energy_meV_per_magnetic_atom": -27}, {"order": "spins opposed in half of the Ag–Ag pairs at 4.24 Å, none at 4.67 Å, half at 4.91 Å and all at 7.30 Å", "energy_meV_per_magnetic_atom": -25}, {"order": "the ground state's order (spins opposed in half of the Ag–Ag pairs at 4.24 Å, none at 4.67 Å, half at 4.91 Å and none at 7.30 Å)", "energy_meV_per_magnetic_atom": -25}, {"order": "spins opposed in half of the Ag–Ag pairs at 4.24 Å, all at 4.67 Å, all at 4.91 Å and half at 7.30 Å", "energy_meV_per_magnetic_atom": -25}, {"order": "parallel spins (0.1 μB on Ag)", "energy_meV_per_magnetic_atom": 0}]}, "structure": {"cell": {"a": 4.749, "b": 4.674, "c": 13.853, "beta": 90.89}, "sites": [["Ag", "4e", 0.2432, 0.0213, 0.3451], ["Se", "4e", 0.2561, 0.0157, 0.1123], ["O", "4e", 0.0651, 0.2449, 0.0513], ["O", "4e", 0.0479, 0.6501, 0.6925], ["O", "4e", 0.4673, 0.1954, 0.1889], ["O", "4e", 0.4413, 0.7321, 0.5578]], "relaxed_in": "r²SCAN+rVV10", "starting_structure": "a calculated one from the Alexandria database"}, "ground_state": {"method": "r²SCAN+rVV10", "program": "dft", "energy_above_hull_meV_per_atom": 60}, "notes_on_the_results": {"notes": ["By their coarse meshes of k-points, the list's energies can be several meV off.", "Another structure of this formula, one built by analogy with a form of CuSeO₄, in space group Pnma, lies 39 meV per atom below the crystal.", "Spins are opposed in all of the Ag–Ag pairs at 4.19 Å and in none at 4.31 Å. The spins form (100) layers 2.4 Å apart, two up and two down.", "This is the lowest state found from 19 collinear starts. The list's distances and energies, per Ag, are from rougher runs with fewer k-points, on the structure relaxed from parallel spins. With the two compared states relaxed and with the full k-points, this state lies 31 meV per Ag below the state without moments. The order that is lowest in the list ends 0.1 meV per Ag above this one. The list leaves out further states, from −24 up. In the list, the state at 0 is a metal."]}}